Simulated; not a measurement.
{"material": "amorphous SiO₂/largely crystalline HfO₂ with an oxide layer of 50% Ba and 50% Te", "family": "dipole layers between amorphous silica and largely crystalline hafnia", "design": {"dopant": "Te", "codopant": "Ba", "share": 50}, "added_cations_1e14_per_cm2": {"Ba": 3.63, "Te": 3.63}, "method": "Learned potentials made this structure. NEP89 quenched the two films, and PET-MAD relaxed them, and then, with every mass set to 25 u, melted the middle of the stack at 5000 K, held it at 3200 K for 4.5 ps, cooled it to 1400 K in 9 ps and then to 100 K, and relaxed it. r²SCAN at 500 eV (PAW, Γ point, dipole correction) then relaxed it for up to 12 steps, towards 0.12 eV/Å. Atoms tagged 0 stayed where the potentials put them, and those tagged 2 moved as one body. The undoped stacks' and crystalline oxides' values were calculated beforehand in the DFT code, with the same PAW files. A threshold shift is the vacuum step of a blank, which is the same stack with a layer of HfO₂, less this stack's.", "check_against_measurements": "This method missed its check: for six elements, differences between mean shifts were 0.32 V off, where 0.25 was allowed and predicting no change gives 0.44. That supports a large change's direction, and not its size. The other quantities are unchecked. No measured shift was compared for Ba. No measured shift was compared for Te.", "limits": "There is no silicon channel, gate metal or fixed charge, and the layer was put at the interface by hand. The potentials have no explicit long-range electrostatics. PET-MAD's energies favour large dipoles more than r²SCAN's do, so it probably exaggerates differences between layers. The slab's free faces can set its gap. The melt's height is fixed by an assumed volume for each oxide, which the added thickness mostly repeats.", "note": "This is one small glass. Its step scatters from glass to glass by 0.6 to 1.2 V, depending on the layer, so only the mean of many is a prediction. A state's shares are as the DFT code divides it among the atoms, and another division would give other shares.", "zero_of_the_shifts": "The blank only adds HfO₂ to HfO₂, which should shift nothing, yet its vacuum step lies 0.26 ± 0.05 V from that of the stack with no layer, for an unknown cause. So the zero of these shifts is unsure by about that much, and those from the blank were mostly more negative than the measured ones.", "threshold_shift_of_all_cells_V": {"mean": -1.042, "standard_error": 0.08, "cells": 127, "mean_from_the_stack_with_no_layer": -0.766}, "r2SCAN": {"vacuum_step_hafnia_less_silica_eV": -0.841, "slab_gap_eV": 4.008, "highest_filled_state_shares": {"O": 0.94, "Si": 0.0, "Hf": 0.05, "Ba": 0.0, "Te": 0.0}, "lowest_empty_state_shares": {"O": 0.48, "Si": 0.03, "Hf": 0.15, "Ba": 0.03, "Te": 0.32}, "threshold_shift_V": -0.389, "largest_force_left_eV_per_angstrom": 0.116, "dopants": {"Ba": {"effective_coordination_number": 6.91, "oxygen_bond_angstrom": 2.785, "share_of_its_oxygens_on_Si": 0.33, "share_of_its_oxygens_on_Hf": 0.62}, "Te": {"effective_coordination_number": 3.09, "oxygen_bond_angstrom": 1.911, "share_of_its_oxygens_on_Si": 0.23, "share_of_its_oxygens_on_Hf": 0.46}}, "Si_O_Si_bridges": 41, "oxygens_on_one_Si": 14, "O_O_bonds": 0}, "structure_from_the_learned_potentials": {"cell_angstrom": [10.5, 10.5, 30.0], "elements": "O Si O O Si Si O O O O O Si O Si O Si O O Si O O O O Si Si O Si O Si O Si O O O Si Si O O Si O O O Si O Si O Si Si Si O O O Si Si O O O Si O O O O O O O Si O O O O O O O O O Hf Hf O O O O O O O O Hf O O O O O O O Hf O O O O O O Hf Hf O O O O Hf O Hf Hf O O O Hf Hf O O O O Hf O O O Hf O Hf O O O Hf Hf Hf O Hf O Hf O Hf Hf Hf Hf O O Hf Ba O O O Ba O O Te O O Ba O Te Te O O O O Ba Te", "tags": "10000011001001100010110110111100101010111001000100110000111000100000101021221112222212211222121221111221111112211112122111212222222222111122111111111111111111111111", "positions_angstrom": [[8.34, 9.539, 9.717], [5.124, 1.172, 6.312], [5.323, 3.706, 8.65], [8.865, 1.651, 6.015], [7.66, 2.62, 6.534], [10.136, 1.412, 6.985], [8.873, 0.576, 12.952], [3.996, 0.448, 10.473], [8.237, 4.099, 6.282], [4.528, 6.225, 8.656], [0.938, 0.631, 12.368], [8.641, 9.618, 8.142], [7.549, 8.554, 5.29], [9.258, 8.346, 17.753], [2.598, 9.28, 13.068], [0.167, 6.698, 8.676], [8.772, 8.165, 7.44], [3.753, 8.69, 9.117], [2.997, 10.07, 9.524], [9.89, 0.076, 7.864], [0.44, 4.138, 10.343], [5.747, 3.059, 18.67], [0.75, 8.021, 7.88], [9.614, 7.44, 11.701], [1.432, 9.583, 12.039], [2.434, 0.303, 8.176], [7.177, 8.874, 10.636], [8.033, 7.98, 11.685], [2.005, 3.636, 10.724], [3.25, 4.392, 10.029], [5.025, 7.752, 8.701], [9.002, 6.321, 5.472], [6.221, 1.819, 10.353], [10.246, 2.674, 8.014], [10.062, 1.485, 12.291], [6.013, 2.256, 8.847], [6.428, 8.03, 14.831], [3.163, 4.462, 7.253], [0.135, 2.668, 9.636], [2.239, 3.536, 12.306], [6.256, 9.922, 11.434], [3.552, 1.296, 5.932], [1.809, 5.321, 6.951], [0.105, 8.626, 12.224], [9.44, 5.14, 6.5], [1.423, 5.681, 8.504], [2.34, 0.419, 6.566], [5.459, 1.529, 18.141], [8.935, 7.883, 5.832], [7.305, 10.165, 7.418], [1.762, 9.582, 10.45], [10.19, 2.748, 13.338], [4.047, 4.688, 8.645], [1.264, 8.144, 6.331], [5.156, 1.198, 7.95], [0.493, 4.634, 6.23], [6.226, 7.898, 9.773], [5.368, 0.796, 11.297], [9.7, 1.859, 10.729], [9.471, 5.82, 7.978], [0.996, 1.225, 6.16], [10.416, 8.448, 5.427], [9.368, 6.405, 12.925], [2.024, 6.709, 6.084], [6.22, 2.295, 5.822], [6.49, 9.203, 6.369], [7.465, 2.416, 8.138], [5.609, 8.139, 7.225], [10.167, 7.028, 10.207], [2.268, 9.375, 6.044], [1.705, 2.21, 9.908], [5.518, 10.246, 5.635], [4.365, 4.981, 24.66], [1.075, 5.545, 17.906], [6.85, 10.23, 22.892], [8.324, 3.23, 24.279], [6.828, 4.86, 19.345], [4.893, 8.794, 17.754], [8.194, 1.797, 20.355], [1.6, 3.227, 22.893], [4.367, 8.479, 24.656], [6.847, 3.231, 22.896], [9.572, 3.238, 22.692], [4.368, 1.48, 24.657], [3.164, 7.137, 19.454], [5.735, 4.981, 23.186], [4.325, 10.232, 22.699], [5.411, 1.25, 16.56], [7.754, 0.197, 15.414], [1.6, 6.726, 22.895], [1.925, 1.475, 24.707], [9.62, 1.482, 24.645], [6.893, 6.89, 20.079], [0.486, 4.977, 23.178], [10.208, 4.299, 15.558], [7.179, 8.481, 24.707], [1.924, 4.974, 24.708], [5.141, 3.555, 14.715], [0.214, 8.214, 21.084], [2.956, 1.711, 21.251], [0.038, 10.044, 20.312], [0.489, 8.476, 23.176], [4.321, 6.732, 22.701], [5.596, 4.572, 20.954], [8.415, 4.967, 20.738], [0.216, 1.518, 20.993], [7.078, 0.12, 20.422], [8.545, 4.297, 18.172], [8.786, 7.088, 20.737], [0.49, 1.476, 23.175], [7.18, 1.479, 24.706], [9.333, 7.025, 18.796], [7.752, 8.696, 17.357], [7.579, 6.352, 13.994], [4.3, 3.013, 20.53], [1.925, 8.478, 24.707], [10.136, 9.579, 18.38], [6.849, 6.73, 22.897], [1.602, 10.227, 22.89], [9.671, 5.556, 17.027], [8.423, 9.162, 20.494], [3.065, 4.16, 19.459], [9.618, 4.982, 24.652], [9.515, 3.222, 20.665], [9.62, 8.478, 24.647], [8.326, 6.728, 24.28], [4.32, 3.235, 22.701], [9.572, 6.731, 22.691], [7.178, 4.98, 24.71], [3.07, 3.226, 24.285], [8.326, 10.228, 24.277], [5.737, 1.479, 23.185], [9.576, 10.23, 22.691], [3.072, 10.226, 24.283], [6.622, 0.412, 18.502], [6.198, 9.682, 16.471], [5.402, 9.174, 20.614], [5.113, 7.557, 19.242], [3.072, 6.726, 24.285], [5.738, 8.48, 23.184], [3.635, 0.04, 20.648], [5.595, 1.382, 21.108], [0.517, 4.827, 20.965], [1.853, 5.636, 19.678], [2.141, 8.779, 17.167], [7.407, 4.298, 13.328], [10.072, 7.617, 16.535], [1.977, 9.875, 19.819], [3.766, 4.759, 16.649], [3.52, 7.084, 15.37], [5.167, 1.542, 12.679], [9.154, 9.808, 14.462], [8.019, 5.752, 15.741], [5.595, 6.022, 13.395], [7.794, 2.852, 15.546], [5.559, 5.871, 18.191], [4.504, 8.069, 14.114], [0.852, 4.215, 13.934], [2.136, 3.434, 15.004], [4.472, 9.654, 15.216], [4.098, 1.198, 18.97], [0.146, 0.004, 15.248], [3.164, 1.225, 14.155], [5.527, 4.088, 12.984]]}, "structure_after_r2SCAN": {"cell_angstrom": [10.5, 10.5, 30.0], "elements": "O Si O O Si Si O O O O O Si O Si O Si O O Si O O O O Si Si O Si O Si O Si O O O Si Si O O Si O O O Si O Si O Si Si Si O O O Si Si O O O Si O O O O O O O Si O O O O O O O O O Hf Hf O O O O O O O O Hf O O O O O O O Hf O O O O O O Hf Hf O O O O Hf O Hf Hf O O O Hf Hf O O O O Hf O O O Hf O Hf O O O Hf Hf Hf O Hf O Hf O Hf Hf Hf Hf O O Hf Ba O O O Ba O O Te O O Ba O Te Te O O O O Ba Te", "tags": "10000011001001100010110110111100101010111001000100110000111000100000101021221112222212211222121221111221111112211112122111212222222222111122111111111111111111111111", "positions_angstrom": [[8.341, 9.529, 9.718], [5.124, 1.172, 6.312], [5.323, 3.706, 8.65], [8.865, 1.651, 6.015], [7.66, 2.62, 6.534], [10.136, 1.412, 6.985], [8.744, 0.509, 12.767], [3.96, 0.42, 10.5], [8.237, 4.099, 6.282], [4.528, 6.225, 8.656], [0.832, 0.553, 12.258], [8.641, 9.618, 8.142], [7.549, 8.554, 5.29], [8.81, 8.21, 17.302], [2.477, 9.18, 12.967], [0.167, 6.698, 8.676], [8.772, 8.165, 7.44], [3.753, 8.69, 9.117], [2.976, 10.055, 9.518], [9.89, 0.076, 7.864], [0.444, 4.095, 10.352], [5.445, 3.023, 18.084], [0.75, 8.021, 7.88], [9.549, 7.341, 11.669], [1.32, 9.516, 11.943], [2.434, 0.303, 8.176], [7.171, 8.851, 10.614], [7.991, 7.917, 11.644], [2.014, 3.586, 10.697], [3.237, 4.385, 10.01], [5.025, 7.752, 8.701], [9.002, 6.321, 5.472], [6.224, 1.771, 10.331], [10.246, 2.674, 8.014], [9.954, 1.398, 12.141], [6.013, 2.256, 8.847], [6.236, 7.912, 14.472], [3.163, 4.462, 7.253], [0.136, 2.646, 9.611], [2.273, 3.447, 12.261], [6.236, 9.882, 11.406], [3.552, 1.296, 5.932], [1.809, 5.321, 6.951], [0.019, 8.548, 12.171], [9.44, 5.14, 6.5], [1.423, 5.681, 8.504], [2.34, 0.419, 6.566], [5.124, 1.488, 17.605], [8.935, 7.883, 5.832], [7.305, 10.165, 7.418], [1.706, 9.53, 10.373], [10.072, 2.697, 13.107], [4.047, 4.688, 8.645], [1.264, 8.144, 6.331], [5.156, 1.198, 7.95], [0.493, 4.634, 6.23], [6.238, 7.877, 9.744], [5.367, 0.759, 11.279], [9.648, 1.786, 10.579], [9.471, 5.82, 7.978], [0.996, 1.225, 6.16], [10.416, 8.448, 5.427], [9.267, 6.28, 12.85], [2.024, 6.709, 6.084], [6.22, 2.295, 5.822], [6.49, 9.203, 6.369], [7.465, 2.416, 8.138], [5.609, 8.139, 7.225], [10.142, 6.976, 10.19], [2.268, 9.375, 6.044], [1.706, 2.181, 9.861], [5.518, 10.246, 5.635], [3.986, 4.91, 24.076], [0.827, 5.714, 17.382], [6.471, 10.159, 22.308], [7.946, 3.16, 23.695], [6.464, 4.788, 18.914], [4.476, 8.794, 17.25], [7.771, 1.757, 19.845], [1.221, 3.156, 22.309], [3.988, 8.408, 24.072], [6.468, 3.16, 22.312], [9.193, 3.168, 22.108], [3.989, 1.409, 24.072], [2.903, 7.089, 19.01], [5.356, 4.91, 22.602], [3.946, 10.161, 22.115], [5.101, 1.2, 16.024], [7.627, 0.054, 15.207], [1.221, 6.656, 22.311], [1.546, 1.404, 24.122], [9.241, 1.411, 24.061], [6.527, 6.808, 19.596], [0.107, 4.907, 22.594], [9.896, 4.231, 15.21], [6.8, 8.41, 24.123], [1.545, 4.904, 24.124], [4.878, 3.654, 14.364], [-0.118, 8.136, 20.504], [2.566, 1.606, 20.671], [-0.309, 9.972, 19.744], [0.11, 8.405, 22.592], [3.942, 6.662, 22.117], [5.181, 4.501, 20.396], [7.984, 4.9, 20.32], [-0.175, 1.455, 20.37], [6.733, 0.048, 19.916], [8.497, 4.042, 17.964], [8.405, 6.999, 20.239], [0.111, 1.406, 22.591], [6.801, 1.408, 24.122], [8.972, 6.877, 18.31], [7.259, 8.49, 17.081], [7.379, 6.24, 13.8], [3.876, 2.93, 19.969], [1.546, 8.407, 24.123], [9.723, 9.444, 17.848], [6.47, 6.659, 22.313], [1.223, 10.157, 22.306], [9.36, 5.43, 16.701], [8.054, 9.068, 19.958], [2.665, 4.144, 18.946], [9.239, 4.912, 24.068], [9.135, 3.177, 19.999], [9.241, 8.408, 24.063], [7.947, 6.658, 23.696], [3.941, 3.165, 22.117], [9.193, 6.66, 22.107], [6.799, 4.909, 24.126], [2.691, 3.155, 23.701], [7.947, 10.158, 23.693], [5.358, 1.409, 22.601], [9.196, 10.16, 22.107], [2.693, 10.155, 23.699], [6.257, 0.353, 17.988], [5.898, 9.59, 16.045], [5.067, 9.105, 20.086], [4.816, 7.525, 18.694], [2.693, 6.655, 23.701], [5.359, 8.41, 22.6], [3.277, -0.046, 20.056], [5.195, 1.305, 20.525], [0.122, 4.816, 20.39], [1.519, 5.667, 19.202], [1.703, 8.658, 16.576], [7.247, 4.182, 13.068], [9.537, 7.52, 16.003], [1.615, 9.82, 19.202], [3.495, 4.797, 16.246], [3.293, 7.024, 14.814], [5.204, 1.528, 12.647], [8.974, 9.671, 14.214], [7.615, 5.512, 15.562], [5.504, 5.966, 12.922], [7.464, 2.696, 15.22], [5.287, 5.828, 17.682], [4.296, 8.014, 13.607], [0.68, 4.131, 13.771], [1.804, 3.275, 14.941], [4.344, 9.578, 14.687], [3.737, 1.193, 18.403], [-0.002, -0.197, 14.983], [3.082, 1.269, 13.993], [5.389, 4.045, 12.635]]}, "run_times": ["melt and quench of 2 cells with the learned potential PET-MAD, 64 runs (164 atoms): 2,436 to 5,922 s each on 4 vCPUs (AMD EPYC, Intel Xeon).", "r²SCAN relaxation, 127 runs (164 atoms): 134 to 1,048 s each on 16 vCPUs (AMD EPYC, Intel Xeon).", "HSE06 single point, 4 runs (164 atoms): 400 to 877 s each on 16 vCPUs (AMD EPYC, Intel Xeon)."]}